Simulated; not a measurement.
{"property": "segregation of a dopant, solute or vacancy to a planar fault", "host": "Re", "host_structure": "hcp", "fault": "I2 stacking fault on (0 0 0 1)", "guest": "Ca on a site of Re", "series": ["Guests on sites of Re at the I2 stacking fault on (0 0 0 1) in hcp Re"], "definition": "A segregation energy is that of the cell with the guest at a site, less that with it at the reference, 12.3 Å from the fault's middle. A negative one means that the fault binds the guest.", "method": "r²SCAN, with plane waves and PAW, in a fixed periodic cell of 144 sites, in which the faults lie 27 Å apart and the guest 9.6 Å from its images. The learned potential PET-MAD, which knows no charge, relaxed 15 starts, with the guest or its neighbours pushed off each site. r²SCAN relaxed every atom, from each ideal site, keeping each start's symmetry. The plane waves faded out smoothly about a cutoff of 420 eV, with Gaussian smearing of 0.2 eV, and energies are taken to zero width. It was relaxed on 4×4×1 k-points, and its energy is on 7×7×2. The DFT code's search for lower electronic states ran on each final structure, on the coarser mesh, and included magnetic ones. PBEsol and RPBE repeated the main sites as single points on r²SCAN's structures, at 330 and 330 eV. The structures were scaled by 0.997 for PBEsol and 1.009 for RPBE, which brings the pure host to that functional's own volume. There is no spin–orbit coupling, and no vibration or temperature. Neighbours are listed out to 3.34 Å, or to 1.22 times the nearest one's distance if that is more.", "known_errors": "No segregation energy has been checked directly. The changes that they imply in an intrinsic fault's energy missed their check against four measured alloys of Cu and Ag, with 5 to 10% of solute: all fell, as measured, but the median error was 75% (8 mJ/m²), and the three of Cu fell too far. Wider or longer cells, or denser k-meshes, moved the energies of ten substitutional solutes in nonmagnetic elemental metals by 0.005 eV (5%) on average, and at most by 0.02. Larger cells weren't tried in compounds. A search with three times the starts and no symmetry changed one of 13 cases drawn at random, none of them an interstitial, by over 0.01 eV. That was Ni in TiN, by 0.06, which can leave its site in several directions. A metal's expansion is an estimate, corrected by the finer mesh's stress and a guessed stiffness, and can differ by 0.05 Å from its relaxed structure's.", "segregation_energy_on_the_site_nearest_the_fault's_middle_eV": {"r2SCAN": -0.881, "PBEsol": -0.758, "RPBE": -0.787}, "agreement": "The methods agree on the sign. They span 0.123, or 15% of their mean size.", "sites": [{"height_ang": -1.11, "segregation_energy_eV": {"r2SCAN": -0.881, "PBEsol": -0.758, "RPBE": -0.787}, "r2SCAN": {"without_the_guest": {"stacking": "cubic", "neighbours_ang": "3 Re at 2.731, 9 Re at 2.759", "bader_charge_e": -0.03}, "neighbours_ang": "3 Re at 2.862, 4 Re at 2.893, 2 Re at 2.896, 3 Re at 2.938", "move_off_the_site_ang": 0.1, "bader_charge_e": 1.17, "segregation_on_the_coarser_mesh_eV": -0.843}}, {"height_ang": -3.36, "segregation_energy_eV": {"r2SCAN": -0.501, "PBEsol": -0.429, "RPBE": -0.446}, "r2SCAN": {"without_the_guest": {"stacking": "hexagonal", "neighbours_ang": "3 Re at 2.728, 9 Re at 2.759", "bader_charge_e": 0.03}, "neighbours_ang": "3 Re at 2.856, 6 Re at 2.865, 1 Re at 2.932, 2 Re at 2.937", "move_off_the_site_ang": 0.12, "bader_charge_e": 1.15, "segregation_on_the_coarser_mesh_eV": -0.508}}, {"height_ang": -5.58, "segregation_energy_eV": {"r2SCAN": 0.005}, "r2SCAN": {"without_the_guest": {"stacking": "hexagonal", "neighbours_ang": "3 Re at 2.728, 3 Re at 2.749, 6 Re at 2.759", "bader_charge_e": 0.0}, "neighbours_ang": "3 Re at 2.853, 6 Re at 2.860, 1 Re at 2.878, 2 Re at 2.883", "move_off_the_site_ang": 0.05, "bader_charge_e": 1.14, "segregation_on_the_coarser_mesh_eV": 0.033}}, {"height_ang": -10.04, "segregation_energy_eV": {"r2SCAN": 0.012}, "r2SCAN": {"without_the_guest": {"stacking": "hexagonal", "neighbours_ang": "3 Re at 2.735, 3 Re at 2.747, 6 Re at 2.759", "bader_charge_e": 0.0}, "neighbours_ang": "4 Re at 2.855, 3 Re at 2.863, 2 Re at 2.870, 1 Re at 2.875, 2 Re at 2.881", "move_off_the_site_ang": 0.02, "bader_charge_e": 1.14, "segregation_on_the_coarser_mesh_eV": 0.016}}, {"height_ang": -12.28, "role": "the reference", "stands_at_eV": 0.0, "r2SCAN": {"without_the_guest": {"stacking": "hexagonal", "neighbours_ang": "3 Re at 2.735, 3 Re at 2.747, 6 Re at 2.759", "bader_charge_e": 0.0}, "neighbours_ang": "2 Re at 2.849, 2 Re at 2.857, 3 Re at 2.863, 3 Re at 2.873, 2 Re at 2.882", "move_off_the_site_ang": 0.02, "bader_charge_e": 1.14}}], "change_in_the_fault's_energy_for_each_percent_of_those_sites_mJ_per_m2": {"about": "It's an estimate for dilute guests spread at random, with no segregation. One part sums the energies on the 6 atomic planes of Re nearest the fault, and is uncertain by about 1.8, from the reference alone. The other is from the clean fault's energies in the DFT code under biaxial strains of ±2%, as each per cent changes the lattice by +0.184%, taken as alike along all axes.", "r2SCAN": -67.6, "its_parts": {"from_the_sites": -67.0, "from_the_lattice": -0.6}}, "relaxation_volume_at_the_reference_from_the_cell's_pressure_r2SCAN_ang3": 8.1, "clean_fault_r2SCAN": {"energy_mJ_per_m2": 201, "expansion_along_the_normal_ang": 0.01, "volume_for_each_site_ang3": 14.71}, "perfect_crystal_r2SCAN": {"space_group": "P6_3/mmc (194)", "unstrained_cell_to_which_the_indices_refer": {"a_ang": 2.759, "b_ang": 2.759, "c_ang": 4.461, "alpha": 90.0, "beta": 90.0, "gamma": 120.0}, "bulk_modulus_at_fixed_shape_and_sites_GPa": 387}, "structures_r2SCAN": {"about": "The atoms are those nearest the guest, in Å from it, with z along the fault's normal.", "cell_ang": [[8.276, -4.778, 0.0], [0.0, 9.557, 0.0], [-1.379, -0.796, 26.776]], "at_a_height_of_-1.11_ang": ["Ca 0.000 0.000 0.000", "Re 0.000 -1.701 2.301", "Re -1.473 0.851 2.301", "Re 1.474 0.851 2.303", "Re 1.432 -2.508 -0.126", "Re -1.456 2.494 -0.126", "Re 1.455 2.499 -0.129", "Re 2.891 0.011 -0.129", "Re -1.438 -2.510 -0.127", "Re -2.893 0.010 -0.127", "Re -1.401 -0.809 -2.452", "Re 0.000 1.617 -2.453", "Re 1.400 -0.808 -2.453", "Re -2.659 -1.535 2.056", "Re 2.663 -1.536 2.057", "Re 0.001 3.074 2.057", "Re 0.000 -3.131 -2.326", "Re -2.712 1.566 -2.326", "Re 2.711 1.565 -2.329", "Re -0.002 -0.001 -4.626", "Re -1.379 -0.796 4.411", "Re -0.002 1.589 4.415", "Re 1.375 -0.796 4.415", "Re 4.133 2.386 -0.085", "Re -0.001 4.780 -0.086", "Re 4.139 -2.391 -0.086", "Re -1.374 -4.058 2.146", "Re 1.374 -4.056 2.148", "Re -4.201 0.839 2.146", "Re -2.826 3.218 2.148"], "at_the_reference": ["Ca 0.000 0.000 0.000", "Re 1.454 2.450 -0.016", "Re 2.849 0.035 -0.016", "Re 1.380 -2.502 -0.018", "Re -1.477 2.446 -0.018", "Re 1.400 0.808 2.364", "Re -1.402 -2.496 -0.017", "Re -2.863 0.034 -0.017", "Re -0.024 -1.644 2.355", "Re -1.436 0.801 2.355", "Re 1.396 0.806 -2.379", "Re -0.023 -1.637 -2.372", "Re -1.429 0.799 -2.372", "Re 2.686 -1.573 2.149", "Re -0.020 3.113 2.149", "Re 2.690 -1.574 -2.182", "Re -0.018 3.117 -2.182", "Re -2.736 -1.580 2.163", "Re -2.737 -1.580 -2.193", "Re -0.018 -0.011 4.506", "Re -0.015 -0.009 -4.545", "Re -0.016 4.754 -0.012", "Re 4.109 -2.391 -0.012", "Re -4.131 -2.385 -0.012", "Re 2.780 3.188 -2.271", "Re 4.151 0.814 -2.271", "Re 1.350 -4.034 2.245", "Re -2.818 3.186 2.245", "Re 1.349 -4.031 -2.271", "Re -2.817 3.184 -2.271"]}, "run_times": ["r²SCAN relaxation of the perfect crystal, in the DFT code (2 atoms): 23 s on 8 vCPUs (AMD EPYC).", "r²SCAN relaxation of a fault, with single points of it and of the perfect crystal, in the DFT code (12 atoms): 305 s on 16 vCPUs (AMD EPYC).", "a search of a guest's sites and forms on the learned potential PET-MAD (144 atoms): 83 s on 16 vCPUs (AMD EPYC).", "r²SCAN runs of the wide cell without a guest, in the DFT code, 2 runs (144 atoms): 352 to 672 s each on 16 vCPUs (AMD EPYC, Intel Xeon).", "r²SCAN relaxation and single point of a guest at one site, in the DFT code, 5 runs (144 atoms): 2,640 to 5,160 s each on 16 vCPUs (AMD EPYC, Intel Xeon).", "PBEsol search for the perfect crystal's volume, in the DFT code (2 atoms): 11 s on 8 vCPUs (AMD EPYC).", "PBEsol single points on r²SCAN's structures, in the DFT code, 3 runs (144 atoms): 1,349 to 2,253 s each on 16 vCPUs (Intel Xeon, Intel Xeon Platinum 8488C).", "RPBE search for the perfect crystal's volume, in the DFT code (2 atoms): 14 s on 8 vCPUs (AMD EPYC).", "RPBE single points on r²SCAN's structures, in the DFT code, 3 runs (144 atoms): 1,096 to 2,109 s each on 16 vCPUs (Intel Xeon, Intel Xeon 6975P-C)."]}